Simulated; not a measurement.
{"formula": "Hf4Al3", "space_group": "P6/mmm", "property": "vacancy", "of": {"defect": "Al vacancy", "charge": 0}, "method": {"name": "r²SCAN supercell, relaxed in a fixed cell", "program": "dft", "known_error": "In 25 pure metals the vacancy's energy was 0.3 eV from the measured one on average and up to 1.1 eV off; no alloy or metallic compound was checked, and of magnetic compounds only two oxides, whose O vacancies were 0.3 and 0.9 eV too high."}, "notes": ["It is in a supercell of 56 atoms that repeats every 10.7 Å.", "Its cell was run without spin, so no moment was looked for.", "In the compound the chemical potential of Al is at most its element's, and wherever it is lower, the vacancy costs less by as much.", "The values leave out spin–orbit coupling."], "structure": {"cell": {"a": 5.338, "c": 5.404}, "sites": [["Hf", "2c", "1/3", "2/3", 0], ["Hf", "2e", 0, 0, 0.2401], ["Al", "3g", 0.5, 0, 0.5]], "relaxed_in": "r²SCAN", "starting_structure": "a calculated one from the Materials Project"}, "values": {"formation_energy_with_its_atom_put_in_its_element_eV": 3.2, "the_same_with_no_atom_moved_eV": 3.3, "element_as": "fcc Al (space group Fm-3m)", "change_of_net_moment_muB": null}, "ground_state": {"method": "r²SCAN", "program": "dft", "energy_above_hull_meV_per_atom": 0, "magnetic_order": "none"}, "notes_on_the_results": {"notes": ["Relaxing moves the nearest atoms: 4 Al by 0.07 Å inwards; 8 Hf by 0.03 Å outwards.", "A learned potential (PET-OMat) gave DFT its first guess, and found no other low minimum by pushing the atoms around this vacancy."]}, "run_times": {"this_property": ["The learned potential PET-OMat, relaxations of a supercell with a vacancy (55 atoms, 1 defect position): 36 s on 16 vCPUs (AMD EPYC).", "r²SCAN relaxation in a fixed cell, 2 runs (3×3×3 k-mesh, 4 steps): 30 s (56 atoms) and 39 s (55 atoms) on 16 vCPUs (AMD EPYC).", "r²SCAN single point, 2 runs (7 atoms): 8 s (6×6×6 k-mesh) and 19 s (12×12×12 k-mesh) on 4 vCPUs (AMD EPYC).", "r²SCAN single point, 2 runs (55 atoms): 20 s (3×3×3 k-mesh) and 2.8 min (6×6×6 k-mesh) on 16 vCPUs (AMD EPYC).", "Together these used 80 vCPU-minutes.", "Its runs, timed or not, include those on the perfect crystal, but not any shared ones behind its element's energy."]}}